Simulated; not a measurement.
{"formula": "Cu2ZnSiSe4", "space_group": "I-42m", "property": "lattice thermal conductivity", "of": {"temperature_K": 300}, "method": {"name": "the phonons' Boltzmann equation with three-phonon, four-phonon and isotope scattering, and wave-like tunnelling between branches, on forces from r²SCAN", "program": "The DFT code, phono3py 4.13 and FourPhonon 1.3, with our own scripts for the force constants", "known_error": "In our test of r²SCAN near 300 K on 44 crystals that are bonded in three dimensions, it lay typically 13% above single crystals' measured values and 50% above polycrystals', and one in ten was off by a factor of 2."}, "notes": ["The crystal is taken as perfectly ordered, and any mixing of its elements on one kind of site, as in a solid solution, would usually lower the conductivity, and greatly if their masses differ widely.", "The conductivity is a mean over directions, for the perfect lattice as it is at 0 K, whether or not that survives to this temperature.", "The force constants were fitted to the forces in 140 randomly displaced supercells, with Born charges found by perturbation theory with r²SCAN.", "The strongest bonds set the cubic forces' share, which says little of a loosely held atom.", "The carriers' medians are weighted by the heat that each mode carries, and that of the free path needn't be the product of the other two. These medians follow whichever modes still carry the heat, so more scattering can raise them.", "Branches are counted from the lowest at each wavevector.", "The phonons' mesh has 1,210 wavevectors, and a listed mode's share of the heat is that of all its equivalent wavevectors together. The modes nearest Γ also stand for the longer waves that the mesh misses, so their shares, and those of the lowest frequencies, depend on the mesh.", "Tunnelling between branches is in the conductivity, and is left out of the shares of the heat and of the medians.", "The grains' walls are taken to scatter every phonon. The values by axis within one grain have the bulk crystal's tunnelling.", "Wavevectors q are in the reciprocal axes of the conventional cell.", "The remaining notes are on the crystal's structure and ground state.", "r²SCAN puts Cu's and Ag's filled d levels too high, so such a compound's gap is typically 0.6 to 1.1 eV too narrow, and can close."], "structure": {"cell": {"a": 5.521, "c": 11.083}, "sites": [["Cu", "4d", 0, 0.5, 0.25], ["Zn", "2a", 0, 0, 0], ["Si", "2b", 0, 0, 0.5], ["Se", "8i", 0.2367, 0.2367, 0.3748]], "relaxed_in": "r²SCAN", "starting_structure": "a calculated one from the Materials Project"}, "values": {"conductivity_W_per_m_K": 5.6, "conductivity_by_axis_W_per_m_K": {"a": 5.8, "b": 5.8, "c": 5.2}, "isotopically_pure_conductivity_W_per_m_K": 5.7, "conductivity_in_100_nm_grains_W_per_m_K": 2.4, "conductivity_by_axis_within_one_100_nm_grain_W_per_m_K": {"a": 2.6, "b": 2.6, "c": 2.1}, "frequency_below_which_heat_is_carried_in_100_nm_grains_cm-1": {"50%": 48, "90%": 97}, "percent_of_heat_by_the_lowest_three_branches_in_100_nm_grains": 73, "lattice_thermal_diffusivity_mm2_per_s": 3.1, "isochoric_heat_capacity_MJ_per_m3_K": 1.83, "heat_carriers": {"median_free_path_nm": 180, "median_speed_km_per_s": 2.4, "median_lifetime_ps": 54, "percent_of_heat_capacity_that_carries_half_the_heat": 0.29}, "frequency_below_which_heat_is_carried_cm-1": {"50%": 30, "90%": 74}, "percent_of_heat_by_frequency_cm-1": {"0 to 20": 21, "20 to 30": 28, "30 to 40": 18, "40 to 50": 11, "50 to 60": 7, "60 to 70": 3, "70 to 80": 3, "80 to 90": 2, "90 to 100": 1, "over 100": 4}, "percent_of_heat_by_branch": {"1": 34, "2": 29, "3": 26, "4": 1, "5": 1, "6": 4, "7 to 24": 6}, "modes_that_carry_the_most_heat": [{"branch": 3, "at": "q = (1/11, 0, 0)", "equivalent_wavevectors": 4, "frequency_cm-1": 24, "speed_km_per_s": 4.3, "lifetime_ps": 170, "percent_of_heat": 8.0}, {"branch": 2, "at": "q = (1/11, 0, 0)", "equivalent_wavevectors": 4, "frequency_cm-1": 16, "speed_km_per_s": 2.7, "lifetime_ps": 270, "percent_of_heat": 5.2}, {"branch": 3, "at": "q = (1/11, 0, 1/5)", "equivalent_wavevectors": 8, "frequency_cm-1": 38, "speed_km_per_s": 4.4, "lifetime_ps": 52, "percent_of_heat": 4.9}, {"branch": 1, "at": "q = (1/11, 0, 1/5)", "equivalent_wavevectors": 8, "frequency_cm-1": 15, "speed_km_per_s": 1.8, "lifetime_ps": 270, "percent_of_heat": 4.4}, {"branch": 1, "at": "q = (1/11, 0, 0)", "equivalent_wavevectors": 4, "frequency_cm-1": 15, "speed_km_per_s": 2.6, "lifetime_ps": 200, "percent_of_heat": 3.6}, {"branch": 3, "at": "q = (0, 0, 1/5)", "equivalent_wavevectors": 2, "frequency_cm-1": 26, "speed_km_per_s": 4.2, "lifetime_ps": 120, "percent_of_heat": 3.3}, {"branch": 2, "at": "q = (0, 0, 1/5)", "equivalent_wavevectors": 2, "frequency_cm-1": 16, "speed_km_per_s": 2.6, "lifetime_ps": 290, "percent_of_heat": 2.8}, {"branch": 1, "at": "q = (0, 0, 1/5)", "equivalent_wavevectors": 2, "frequency_cm-1": 16, "speed_km_per_s": 2.6, "lifetime_ps": 290, "percent_of_heat": 2.8}], "heat_capacity_weighted_anharmonic_linewidth_percent_of_frequency": 2.2, "cubic_forces_at_classical_thermal_displacements_percent_of_harmonic": 21, "four_phonon_percent_of_heat_carrying_phonons_scattering": 14, "tunnelling_percent_of_conductivity": 2}, "ground_state": {"method": "r²SCAN", "program": "dft", "energy_above_hull_meV_per_atom": 6, "magnetic_order": "none"}, "notes_on_the_results": {"notes": ["The conductivity would be 16% higher without four-phonon scattering, and 1% lower in the relaxation-time approximation.", "Our own correction for the longest sound waves, which phono3py's mesh samples poorly, gives 19% of the conductivity.", "Tunnelling isn't calculated again for the mean values without four-phonon scattering, with one isotope of each element and in grains, but is held at 0.13 W/(m K).", "By the fitted force constants, the lowest optical mode at Γ is 64 cm⁻¹, moving the atoms mostly perpendicular to c, with 39% of its kinetic energy on Se, 31% on Cu and 28% on Zn; and the lowest mode of the waves that double the cell, at q = (1/2, 1/2, 0), is 48 cm⁻¹, moving the atoms mostly perpendicular to c, with 55% of its kinetic energy on Cu and 45% on Se.", "A separate calculation of its harmonic spectrum, by frozen waves, found no imaginary mode at its own wavevectors.", "The remaining notes are on the crystal's structure and ground state.", "Another structure of this formula, one from the Materials Project in space group I-4, lies 6 meV per atom below the crystal."]}, "run_times": {"this_property": ["Drawing of randomly displaced supercells: 1 s on 4 vCPUs (AMD EPYC).", "r²SCAN single point, 64 runs: from 11 s (40 atoms, 9 k-points) to 34 s (40 atoms, 24 k-points) on 16 vCPUs, summing to 20 min.", "r²SCAN single point, 80 runs: from 21 s (24 atoms, 9 k-points) to 52 s (32 atoms, 12 k-points) on 4 vCPUs (AMD EPYC), summing to 50 min.", "r²SCAN DFPT permittivity and Born charges with their ground state (8 atoms, 245 k-points, 980-point k-mesh for the density and further k-points of its own for the field's response): 49 s on 16 vCPUs (AMD EPYC).", "phono3py and FourPhonon, phonon Boltzmann transport with three-phonon scattering and randomly sampled four-phonon processes, after a fit of force constants to given forces (8 atoms, 1,210 three-phonon q-points): 3.6 min on 16 vCPUs (AMD EPYC).", "Together these used 10 vCPU-hours."]}}